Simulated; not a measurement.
{"formula": "BaAg3Ga2", "space_group": "Cmcm", "property": "relaxed structure and formation energy", "method": {"name": "r²SCAN", "program": "dft", "known_error": "On alloys and other crystals with few anions or none in our tests, it missed measured formation enthalpies by 0.05 eV per atom and volumes by 1.5% on average. Its competing phases and elements may have used any of our builds. Put on one zero, their energies agreed within 0.13 meV per atom in nine of ten, but about one magnetic run in fifty ended in another state."}, "notes": ["A learned potential took the relaxation's first steps, and DFT finished it. No distortion of lower symmetry was looked for, except any that an order of spins or orbitals brings, so the crystal may be unstable against one.", "The hull is built from a list of measured and predicted phases of these elements, in the same method. Most of those were relaxed by a learned potential and then loosely by DFT, which in a few left the potential's cell as it was.", "In our tests the cohesive energies of 22 transition metals missed by 0.4 eV per atom on average, and a compound carries its elements' errors in proportion.", "The states at the Fermi level are averaged over about 0.1 eV.", "A label such as Ag1 counts that element's sites, in the structure's order.", "The formation energy is relative to bcc Ba, fcc Ag and α-Ga.", "Our list of phases has no other structure of this formula, so none was compared."], "structure": {"cell": {"a": 10.995, "b": 8.822, "c": 5.512}, "sites": [["Ba", "4c", 0, 0.1758, 0.25], ["Ag", "4c", 0, 0.5649, 0.25], ["Ag", "8g", 0.196, 0.7752, 0.25], ["Ga", "8e", 0.2927, 0, 0]], "relaxed_in": "r²SCAN", "before_relaxation": {"source": "a calculated one from the Alexandria database", "space_group": "Cmcm", "cell": {"a": 11.037, "b": 8.902, "c": 5.63}, "sites": [["Ba", "4c", 0, 0.1752, 0.25], ["Ag", "4c", 0, 0.5638, 0.25], ["Ag", "8g", 0.1934, 0.7775, 0.25], ["Ga", "8e", 0.2924, 0, 0]]}}, "values": {"formation_energy_eV_per_atom": -0.271, "energy_above_hull_meV_per_atom": 26, "cohesive_energy_eV_per_atom": 2.99, "band_gap_eV": 0.0, "states_at_fermi_level_per_eV_per_atom": 0.46, "unenhanced_sommerfeld_coefficient_mJ_per_K2_per_mol_of_atoms": 1.09, "density_g_per_cm3": 7.46, "volume_Å3_per_atom": 22.28, "magnetic_order": "none", "dimensions_of_bonding": 3, "is_polar": false, "nearest_neighbours_Å": {"Ag–Ga": 2.64, "Ba–Ag": 3.43}, "neighbours": {"Ba": "11 Ag (9 at 3.43 to 3.58 and 2 at 4.14 Å), 8 Ga (4 at 3.83 and 4 at 3.91 Å) and 2 Ba at 4.15 Å", "Ag1": "4 Ga at 2.72 Å, 4 Ag (2 at 2.84 and 2 at 2.98 Å) and 3 Ba (1 at 3.43 and 2 at 3.58 Å)", "Ag2": "4 Ga (2 at 2.64 and 2 at 2.79 Å), 3 Ag (1 at 2.84 and 2 at 3.03 Å) and 4 Ba (1 at 3.46, 2 at 3.53 and 1 at 4.14 Å)", "Ga": "6 Ag (2 at 2.64, 2 at 2.72 and 2 at 2.79 Å), 2 Ga at 2.76 Å and 4 Ba (2 at 3.83 and 2 at 3.91 Å) [distorted icosahedron]"}, "lowest_mixture_of_other_formulas": [{"formula": "BaAgGa3", "space_group": "Cmcm", "share_of_atoms": 0.556, "formation_energy_eV_per_atom": -0.433, "structure_is_by_analogy": true}, {"formula": "BaAg5", "space_group": "P6/mmm", "share_of_atoms": 0.25, "formation_energy_eV_per_atom": -0.164, "structure_is_from": "the Materials Project"}, {"formula": "BaAg13", "space_group": "Fm-3c", "share_of_atoms": 0.194, "formation_energy_eV_per_atom": -0.075, "structure_is_by_analogy": true}], "energy_above_that_mixture_meV_per_atom": 26}, "notes_on_the_results": {"notes": ["The relaxed crystal is itself among the listed phases, one from Alexandria.", "No lower state came from starting with parallel spins."]}, "run_times": {"relaxation_and_ground_state": ["The learned potential PET-MAD, first guess at the structure, which DFT may not use (12 atoms): 13 s on 4 vCPUs (AMD EPYC).", "r²SCAN single point, 5 runs (12 atoms): from 10 s (120 k-points, spin-polarised, light settings) to 43 s (336 k-points) on 4 vCPUs, summing to 91 s.", "r²SCAN relaxation (12 atoms, 180 k-points, 4 steps): 41 s on 4 vCPUs (Intel Xeon Platinum 8259CL).", "r²SCAN single point with band energies (12 atoms, 180 k-points, bands at 137 k-points): 3 s on one H100 GPU.", "Together these used 9.7 vCPU-minutes and 3 s of an H100."]}}